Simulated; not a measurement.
{"formula": "Na2PO2N", "space_group": "Cmc2_1", "property": "orbital make-up of the electronic states", "method": {"name": "r²SCAN, with Löwdin's projections of the states", "program": "our DFT code", "known_error": "In our tests on 61 crystals, our DFT code and VASP agreed within 0.05 eV on a centre and 1 point on a share nine times in ten, but another choice of orbitals often changes a share by 10 to 60% of itself, and typically moves a centre by 0.1 eV, or by 0.3 for an early metal's d and 0.7 for a metal's p."}, "notes": ["Our DFT code projects the states on free atoms' orbitals, made orthogonal by Löwdin's method, and our own script averages over energy, so counts and shares are approximate.", "A shell's centre is the mean energy of the middle 80% of its filled states, over all its element's atoms, and its marks are the means around their 10% and 90% points. Its count includes its share of the bonds, so a formally empty shell has one too.", "What a shell has below the lowest energy that is counted, as in the 2s bands of N, O and F, is left out, so its count can be short.", "Energies are from the valence-band top, and states are counted down to −12 eV. A shell may have gaps between its marks, so its centre is a mean and needn't be a level. Weight in a distant band can pull a mark far out, and the centre too.", "The shares of the highest filled and the lowest empty state are means over any states that are degenerate with them. Those within 0.3 eV can differ, since a flatter band nearby can outweigh that state.", "The remaining notes are on the crystal's structure and ground state.", "The gap in r²SCAN is typically 20 to 30% too narrow, by our tests."], "caution": "Some of these results are doubtful; see the notes after them.", "values": {"filled_shells": {"P 3p": {"electrons_per_atom": 1.3, "centre_eV": -5.78, "lower_mark_eV": -8.6, "upper_mark_eV": -2.9}, "O 2p": {"electrons_per_atom": 5.2, "centre_eV": -3.14, "lower_mark_eV": -5.8, "upper_mark_eV": -1.0}, "N 2p": {"electrons_per_atom": 4.6, "centre_eV": -2.68, "lower_mark_eV": -8.3, "upper_mark_eV": -0.2}}, "shares_within_0.3_eV_of_the_valence_band_top_percent": {"N 2p": 63, "O 2p": 34, "P 3p": 1, "the rest": 2}, "shares_within_0.3_eV_of_the_conduction_band_bottom_percent": {"O 2p": 1, "N 2p": 1, "P 3p": 1, "the rest": 97}, "shares_of_the_highest_filled_state_percent": {"N 2p": 70, "O 2p": 27, "the rest": 2}, "shares_of_the_lowest_empty_state_percent": {"P 3p": 1, "the rest": 99}}, "structure": {"cell": {"a": 10.107, "b": 6.087, "c": 4.863}, "sites": [["Na", "8b", 0.162, 0.1577, 0], ["P", "4a", 0, 0.3581, 0.4662], ["O", "8b", 0.1246, 0.2149, 0.525], ["N", "4a", 0, 0.4146, 0.1386]], "relaxed_in": "r²SCAN", "starting_structure": "a calculated one, made by putting other elements into a structure from the Materials Project or the Crystallography Open Database and relaxing it with the learned potential PET-OMat"}, "ground_state": {"method": "r²SCAN", "program": "our DFT code", "energy_above_hull_meV_per_atom": 0, "magnetic_order": "none"}, "notes_on_the_results": {"notes": ["The rest of the states lies in shells that aren't named, such as most elements' outer s, or in no orbital, as between the atoms. At the conduction-band bottom it is so large that the named shells are a poor description. Most metals' empty p shells aren't projected on, so their neighbours' counts and shares take in part of that weight."]}, "run_times": {"this_property": ["Our DFT code, r²SCAN single point with density of states (12 atoms, 5×5×5 k-mesh, 1,452-point k-mesh for the density of states): 19 s on 16 vCPUs (Intel Xeon)."]}}